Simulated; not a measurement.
{"formula": "CsMgSbTe3", "space_group": "Cmc2_1", "property": "refractive index and optical absorption", "method": {"name": "r²SCAN+rVV10 by independent particles, moved to HSE06's gap, without excitons, local fields, phonons or spin–orbit coupling", "program": "dft", "known_error": "In our tests on 54 crystals with direct gaps over 1.2 eV, it missed the refractive index measured below the gap by 3% on average, while Abbe numbers were about a quarter too high, and absorption near the edge was often only half the measured."}, "notes": ["If p, d or f levels of Sb and Te form a band edge, spin–orbit coupling mixes them, which can brighten a weak or forbidden transition, though not one that parity forbids, and can shrink the spread between polarisations.", "Coordinates of k are in the reciprocal axes of the conventional cell.", "The remaining notes are on the crystal's structure and ground state.", "Without spin–orbit coupling, a narrow gap in r²SCAN+rVV10 of a compound of Sb, Te, Hg or Tl can be too wide as well as too narrow."], "caution": "Some of these results are doubtful; see the notes after them.", "structure": {"cell": {"a": 4.511, "b": 16.737, "c": 11.807}, "sites": [["Cs", "4a", 0, 0.2438, 0], ["Mg", "4a", 0, 0.0414, 0.4933], ["Sb", "4a", 0, 0.4936, 0.7386], ["Te", "4a", 0, 0.1201, 0.6997], ["Te", "4a", 0, 0.1285, 0.2943], ["Te", "4a", 0, 0.441, 0.5039]], "relaxed_in": "r²SCAN+rVV10", "starting_structure": "a calculated one, made by putting other elements into a structure from the Materials Project or the Crystallography Open Database and relaxing it with the learned potential PET-OMat"}, "values": {"refractive_index_at_long_wavelengths": 3.19, "electronic_permittivity": 10.2, "refractive_index_at_589_nm": 4.18, "refractive_index_at_589_nm_by_polarisation": {"along a": 4.53, "along b": 3.56, "along c": 4.38}, "birefringence_at_long_wavelengths": 0.501, "birefringence_at_589_nm": 0.971, "abbe_number": null, "onset_of_direct_absorption_at_1_per_μm_eV": 1.17, "onset_above_band_gap_eV": 0.19, "onset_of_direct_absorption_at_10_per_μm_eV": 2.19, "direct_absorption_at_589_nm_per_μm": 2.6, "efficiency_of_an_ideal_solar_cell_0.5_μm_thick_by_direct_absorption_percent": 25.8}, "ground_state": {"method": "r²SCAN+rVV10", "program": "dft", "energy_above_hull_meV_per_atom": 18, "magnetic_order": "none"}, "notes_on_the_results": {"notes": ["Every transition is moved up by 0.26 eV, which makes the least direct gap 1.14 eV, as in HSE06. The band gap in HSE06 is 0.98 eV, and without phonons nothing is absorbed between the two.", "The transition across r²SCAN+rVV10's least direct gap, at a point near k = (0.24, 0.01, 0), is weak: its Kane energy 2|p|²/m is 0.90 eV, as a mean over polarisations (0.00 along a, 0.00 along b and 2.7 along c). The first transition at that point whose mean Kane energy is 1 eV or more lies 1.15 eV higher.", "Some polarisation reaches 1 per μm at 1.14 eV, and at 2.04 eV all of them do, a spread of 0.90 eV. By axis, it is first reached at 1.82 eV along a, 2.04 eV along b and 1.14 eV along c.", "Up to 8 eV, the mean ε₂, smoothed by 0.1 eV, has peaks of 3.2 at 1.6 eV, 19 at 2.7 eV, 14 at 3.3 eV and 7.9 at 5.5 eV.", "Light of 589 nm lies above the direct gap, so the index there is the real part of a complex one, which we haven't tested and which can change fast with the wavelength. The mean index rises by 0.8762 from 656 to 486 nm, for an Abbe number of 3.7, which doesn't count, since the crystal absorbs at or near those wavelengths.", "Sunlight (AM1.5G) offers 49.4 mA/cm² above the band gap of 0.98 eV, of which a film 500 nm thick on a mirror, with no reflection at its front, absorbs 41.0 by direct transitions. With only the radiative loss of a perfect absorber with that gap, a film's efficiency would be 25.8%.", "Spin–orbit coupling, which is left out, narrows the least direct gap by 0.08 eV, and may move the onsets by as much.", "The onsets share the error of HSE06's gap. In our tests on 27 semiconductors to which it gave under 1 eV, HSE06 missed the measured gap by 0.2 eV on average."]}, "run_times": {"this_property": ["HSE06 single point with band energies (12 atoms, 48 k-points, bands at 3 k-points): 32 s on 32 vCPUs (Intel Xeon).", "r²SCAN+rVV10 single point with independent-particle optics (12 atoms, 96 k-points, 158 bands, k·p interpolation between the k-points): 4.0 min on 4 vCPUs (Intel Xeon).", "r²SCAN+rVV10 single point with independent-particle optics (12 atoms, 96 k-points, 1 k-point for the optics, 21 empty bands): 2.2 min on 4 vCPUs (Intel Xeon).", "Together these used 42 vCPU-minutes."]}}